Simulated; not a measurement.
{"formula": "BaRuAl4", "space_group": "Pmma", "property": "plasma frequency and Fermi velocity", "method": {"name": "r²SCAN", "program": "The DFT code and BoltzTraP2 26.3.1", "known_error": "In our tests on 28 metals, its plasma frequencies missed the measured ones by 13% in the median and were mostly too high, most of all in the magnets Fe and FeSn, at 1.7 and 2.6 times the measured."}, "notes": ["BoltzTraP2 interpolated the bands from 360 irreducible k-points. The sums over the Fermi surface are at 300 K, without spin–orbit coupling. The plasma frequency is Drude's, unscreened. All electrons are taken to have one mean free path λ, which isn't calculated. Correlations that make electrons heavier are left out."], "values": {"plasma_frequency_eV": 3.65, "rms_fermi_velocity_1e5_m_per_s": 4.62, "resistivity_times_mean_free_path_1e-16_ohm_m2": 18.6, "lowest_plasma_frequency_eV": 2.15, "highest_plasma_frequency_eV": 4.41, "resistivity_times_mean_free_path_along_best_axis_1e-16_ohm_m2": 13.3, "resistivity_times_mean_free_path_along_worst_axis_1e-16_ohm_m2": 42.8}, "structure": {"cell": {"a": 7.949, "b": 4.164, "c": 7.914}, "sites": [["Ba", "2e", 0.25, 0, 0.3985], ["Ru", "2e", 0.25, 0, 0.8346], ["Al", "2a", 0, 0, 0], ["Al", "2f", 0.25, 0.5, 0.0556], ["Al", "4j", 0.0744, 0.5, 0.76]], "relaxed_in": "r²SCAN", "starting_structure": "a calculated one from the Alexandria database"}, "ground_state": {"method": "r²SCAN", "program": "dft", "energy_above_hull_meV_per_atom": 99, "magnetic_order": "none"}, "notes_on_the_results": {"notes": ["The plasma frequency is 4.41 eV along b, 3.98 along a and 2.15 along c, with a root mean square of 3.65. On their own k-mesh, these sums have 0.52 states per eV and atom at the Fermi level.", "The resistivity times λ is 13.3 × 10⁻¹⁶ Ω m² along b, 15.9 along a and 42.8 along c, with a harmonic mean of 18.6."]}, "run_times": {"this_property": ["r²SCAN single point with band energies, 5 runs (12 atoms, 200 k-points): from 6 s (bands at 144 k-points) to 16 s (bands at 360 k-points) on 16 vCPUs, summing to 52 s.", "BoltzTraP2, band interpolation and Boltzmann transport, 3 runs (12 atoms, 7 bands): from 3 s (63 irreducible k-points) to 4 s (360 irreducible k-points) on 4 vCPUs (Intel Xeon), summing to 11 s.", "Together these used 15 vCPU-minutes."]}}